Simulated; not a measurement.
{"formula": "Sr2Mg4SnGe3", "space_group": "P-4m2", "property": "optical response and colour of a metal", "method": {"name": "r²SCAN", "program": "dft", "known_error": "In our tests on 21 metals, its reflectance near 633 nm missed the measured one by 4 percentage points in the median, but by 19 to 28 in copper, TiN and AuAl₂, and in an earlier test by 38 in VN."}, "notes": ["The spectrum is that of independent particles, without local fields or spin–orbit coupling. The free electrons' damping isn't calculated, but taken as 0.1 eV. The transitions between bands are smeared by 0.1 eV, and their lifetimes, which would smooth peaks and dips, are left out.", "A reflectance is a flat surface's at normal incidence, and the colour is that of its mirror reflection in daylight. They and ε are means over polarisations. The film is free-standing and has that mean ε, and the sunlight is AM1.5G. The sphere is far smaller than the wavelength, and a value for a range is a mean over photon energy.", "The lowest plasmon is taken as the first energy at which ε₁ rises through zero with an ε₂ under 2, or under 5 if that zero is sharp. The strongest peak of energy loss can lie far higher. Over 8 eV ε₁ often grazes zero, so the plasmon can be many eV wide, and another zero could have counted. Its energy hasn't been tested against measurement."], "values": {"unscreened_plasma_energy_of_free_electrons_eV": 4.34, "least_unscreened_plasma_energy_over_polarisations_eV": 0.66, "polarisation_of_plasmon_and_onset": "across c", "lowest_plasmon_eV": 12.42, "interband_onset_eV": null, "reflectance_percent": {"450 nm": 52, "550 nm": 43, "633 nm": 39, "650 nm": 38}, "permittivity_at_633_nm": {"ε1": 14, "ε2": 11}, "interband_ε2": {"0.5 eV": 22, "0.75 eV": 7.3, "1 eV": 4.7, "1.25 eV": 4.4, "1.5 eV": 5.0, "2 eV": 12, "3 eV": 22, "5 eV": 5.7}, "colour_CIELAB": {"L*": 72, "a*": -1, "b*": -10, "C*": 10}, "sunlight_absorbed_by_an_opaque_piece_percent": 49, "daylight_through_a_10_nm_film_percent": 26, "width_of_hyperbolic_range_eV": 1.06, "absorption_of_a_small_sphere_in_water_um2_per_um3": {"400 to 700 nm": 9.5, "700 to 1350 nm": 9.7}, "mean_interband_ε2_from_800_to_2500_nm": 6.7}, "structure": {"cell": {"a": 4.606, "c": 11.504}, "sites": [["Sr", "2g", 0, 0.5, 0.247], ["Mg", "1a", 0, 0, 0], ["Mg", "1b", 0.5, 0.5, 0], ["Mg", "2g", 0, 0.5, 0.6426], ["Sn", "1c", 0.5, 0.5, 0.5], ["Ge", "1d", 0, 0, 0.5], ["Ge", "2g", 0, 0.5, 0.8675]], "relaxed_in": "r²SCAN", "starting_structure": "a calculated one from the Alexandria database"}, "ground_state": {"method": "r²SCAN", "program": "dft", "energy_above_hull_meV_per_atom": 44, "magnetic_order": "none"}, "notes_on_the_results": {"notes": ["The free electrons' plasma energy is 4.34 eV (5.3 across c and 0.7 along c). The plasmon is given for light polarised across c, where the crystal conducts best. That polarisation's ε₁ first rises through zero at 1.55 eV, but with an ε₂ of 5.1 that is too damped to count as a plasmon. The lowest zero that is sharp, or has little loss, is the plasmon at 12.42 eV.", "Up to 8 eV, the mean ε₂ of the transitions between bands has a local peak of 23 at 2.8 eV. For light polarised across c, the ε₂ of the transitions between bands is already over 1 at 0.3 eV, the lowest energy that is looked at, so no onset is given. A clear window, in which it stays under 1 just above the plasmon, is looked for only where the plasmon lies under 5 eV.", "At 633 nm, by axis, ε is 6.6 + 8.1i across c and 28 + 17i along c. Depending on the polarisation, it reflects 32% across c and 51% along c, a contrast of 18 points by the unrounded values.", "Between 0.5 and 5 eV, a small sphere of it in water absorbs with its most prominent peak at 1.45 eV, where its cross-section for each volume is 20 μm² per μm³ and ε is −2.9 + 5.2i for the polarisation that absorbs most. By 5 eV that cross-section has risen further, to 84. The sphere's plasmon needs ε₁ near −3.5 and a small ε₂.", "From 0.3 eV, the lowest energy that is looked at, to 1.36 eV the crystal is hyperbolic: ε₁ is negative for one polarisation and positive for another, and in both larger in size than ε₂. The loss matters least at 0.80 eV, where ε is −41 + 13i across c and 17 + 3.4i along c. Its upper end is set by the negative ε₁, and just beyond it ε is −5.3 + 5.5i across c."]}, "run_times": {"this_property": ["r²SCAN single point with independent-particle optics (10 atoms, 256 k-points, 128-point k-mesh for the optics, 137 bands, k·p interpolation between the k-points): 2.0 min on 4 vCPUs (AMD EPYC)."]}}